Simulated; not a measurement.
{"material": "amorphous Y₂O₃", "defect": "C in place of O", "method": "These results are calculated by density functional theory, in the hybrid HSE06 unless a key names another functional. The film is modelled by 6 periodic cells, with no surface, which were chosen from 12 for a low energy and a wide gap. First the learned potential PET-MAD-S 1.6 quenched them from the melt at about 600 K/ps, with springs to keep hot anions from pairing. r²SCAN then aged each by keeping whichever of over 100 local disturbances lowered it, and r²SCAN+rVV10 relaxed it to zero stress. Plain r²SCAN then relaxed its atoms once more. Each site is a random O atom of a cell. The film only relaxes about the defect, and isn't melted or annealed with it, so an impurity that was there during growth may be bonded otherwise. Our plane-wave PAW DFT code relaxed each charge at fixed volume and spin, first in r²SCAN (500 eV) from distorted starts and from the neighbouring charges' structures, and then in HSE06 (450 eV) from the best of those, at the k-point (¼, ¼, ¼), with Γ too for the band edges. Spin–orbit coupling and zero-point motion are left out. Charged cells have Kumagai and Oba's correction, and vertical levels that of Gake et al., both in our own code, with the film's dielectric constants from perturbation theory in r²SCAN, at Γ in one to three of its cells.", "known_error": "In our tests, mostly on vacancies, H and main-group guests in oxides and nitrides, a site's thermodynamic level in HSE06 moved by 0.05 eV in VASP at the same structures (root mean square), by 0.2 in a cell four times as large, and by 0.2 with 60% more starts, which moved a mean of six sites by 0.1. Most hardly moved, and a few by 1 eV or more. Those starts moved HSE06's vertical levels by 0.4 eV, and formation energies in both HSE06 and r²SCAN by 0.2, apart from two sites in Si₃N₄. Where we compared them, HSE06's gaps of such cells lay from about 1.5 eV under measured ones (SiO₂ and AlN) to about 1 over (Nb₂O₅), so whether a level near an edge is in a real film's gap isn't settled.", "check_against_measurements": "In HSE06, eleven vertical levels in amorphous oxides were 0.9 eV from measured absorption, photoemission and detrapping energies (root mean square), which misses our bar of 0.6, though an absorption also has the attraction that these leave out. The error in a change was 1.2 eV, against 2.1 for predicting none. HSE06's thermodynamic levels in two silicate glasses failed against redox potentials in melts: under 80% of pairs were in order, and changes were worse than predicting none. A melt compensates each charge and these cells don't, and the errors follow the defect's charge, by about 1 eV for each unit.", "definitions": "A level is the Fermi level at which two relaxed charges are equal in energy, whatever barrier lies between them. A vertical level keeps the atoms of its first charge, and has no attraction between electron and hole. Each method's edges are its own highest filled and lowest empty levels of the same cell with nothing added. They can be tail states, and they and the film's own traps can lie on the miscoordinated atoms that a fast quench leaves. U is the level at which a charge gains an electron less that at which it loses one. It is given only at sites where every carrier is on or beside the defect, so its mean needn't be the difference of the mean levels. A carrier counts as spread if under about half of it lies in a sphere of 15 atoms' volume. So small a cell can't hold a shallow, hydrogen-like state. A state with no unpaired electron is spin-restricted. Each method has its own state of each charge, which is the lowest that it found, except that one with a spread carrier has to be 0.7 eV lower to count, and one with a carrier trapped elsewhere 0.5 eV. Charges that weren't tried can be lower, as the film itself can trap further carriers. A bond is any contact within 0.45 Å of the covalent radii's sum that no third atom bridges at over 80°. Formation energies have the Fermi level at the method's own valence edge, and exchange atoms with graphite and O₂ molecules. They leave out what the glass itself gained, where undoing the defect shows a gain. An atom's spin or share is that in its Voronoi cell.", "charges_tried": ["+2", "+1", "0", "−1", "−2"], "site": "1 of 6", "place_angstrom": [4.72, 2.77, 2.0], "bonds_of_the_O_that_was_there_in_r2scan": "Y at 2.28, Y at 2.29, Y at 2.34, Y at 2.59 Å", "the_host_cells_atoms_by_number_of_bonds_in_r2scan": {"O": {"3": 5, "4": 50, "5": 8}, "Y": {"5": 7, "6": 25, "7": 10}}, "structure_before_relaxing_made_from_the_r2scan_host": {"lattice_angstrom": [[11.447, -0.63, -0.244], [-0.638, 11.466, -0.022], [-0.244, -0.023, 11.673]], "positions_angstrom": {"O1": [-1.3, 8.05, 9.41], "O2": [4.0, 6.81, 1.07], "O3": [8.8, 2.86, 5.85], "O4": [5.78, 7.63, 10.73], "O5": [1.81, 8.59, 10.9], "O6": [0.43, 0.44, 5.36], "O7": [6.65, 5.48, 5.06], "O8": [5.07, 10.52, 9.45], "O9": [8.83, 3.55, 8.6], "O10": [-0.7, 9.16, 1.56], "O11": [3.19, 5.46, 10.07], "O12": [2.24, 10.98, 5.9], "O13": [8.28, -0.29, 6.14], "O14": [6.26, 0.09, 3.66], "O15": [3.52, 0.38, 0.17], "O16": [0.03, 3.44, 5.48], "O17": [-0.06, -0.43, 8.0], "O18": [3.64, 8.21, 5.31], "O19": [1.57, 3.21, 3.0], "O20": [1.84, 8.87, 2.62], "O21": [0.8, 0.23, 2.47], "O22": [3.01, 5.08, 6.77], "O23": [7.94, 8.95, 0.89], "O24": [8.37, 0.71, 9.54], "O25": [5.53, 4.9, 7.53], "O26": [2.99, 2.26, 8.83], "O27": [9.39, 0.52, 3.33], "O28": [6.64, 1.1, 11.92], "O29": [5.51, 8.12, 3.34], "O30": [0.7, 2.22, -0.08], "O31": [1.08, 6.11, 1.84], "O32": [-0.35, 8.97, 4.67], "O33": [5.81, 2.56, 5.43], "O34": [0.27, 5.18, 10.81], "O35": [4.89, 10.85, 6.35], "O36": [9.27, 5.97, 3.02], "O37": [9.59, -0.06, 0.45], "O38": [6.35, 5.49, 1.85], "O39": [11.61, 1.63, 8.48], "O40": [9.11, 3.28, -0.02], "O41": [0.09, 5.55, 8.01], "O42": [2.23, 10.83, 8.69], "O43": [5.15, 9.82, 0.6], "O44": [5.81, 1.82, 8.56], "O45": [5.98, 4.23, 10.79], "O46": [6.59, 8.0, 6.32], "O47": [10.36, 3.0, 2.43], "O48": [-0.21, 10.53, -0.76], "O49": [1.36, 8.22, 7.58], "O50": [3.91, 5.42, 4.12], "O51": [2.92, 2.34, 5.83], "O52": [8.22, 9.22, 4.02], "O53": [7.69, 6.01, 8.68], "O54": [8.14, 9.51, 9.65], "O55": [3.49, 0.3, 3.05], "O56": [7.76, 3.11, 3.06], "O57": [9.33, 6.18, -0.13], "O58": [0.42, 6.11, 4.71], "O59": [4.09, 7.62, 8.34], "O60": [9.28, 5.51, 5.91], "O61": [2.62, 3.92, 0.46], "O62": [9.37, 8.07, 6.42], "Y63": [1.16, 10.48, 4.11], "Y64": [1.22, 10.2, 0.86], "Y65": [7.77, 1.39, 4.68], "Y66": [0.34, 4.14, 1.16], "Y67": [1.62, 0.89, 7.28], "Y68": [4.86, 6.48, 6.02], "Y69": [3.28, 9.46, 7.07], "Y70": [6.36, 11.52, 7.91], "Y71": [11.13, 6.74, 6.16], "Y72": [5.57, 5.92, 9.46], "Y73": [9.8, 5.29, 9.64], "Y74": [4.41, 0.82, 4.96], "Y75": [7.59, 4.46, 6.9], "Y76": [2.62, 1.95, 1.62], "Y77": [8.35, 4.93, 1.28], "Y78": [1.99, 4.41, 4.89], "Y79": [5.32, 0.27, 1.66], "Y80": [4.69, 4.58, 0.61], "Y81": [-2.12, 10.66, 2.46], "Y82": [8.75, 1.7, 1.48], "Y83": [0.02, 1.93, 3.84], "Y84": [0.39, 9.52, 9.13], "Y85": [10.55, 3.02, 7.24], "Y86": [8.13, 7.09, 4.72], "Y87": [9.85, 4.14, 4.25], "Y88": [2.1, 6.53, 0.02], "Y89": [10.53, 0.22, 10.05], "Y90": [3.43, 7.42, 3.22], "Y91": [7.4, 2.61, 10.11], "Y92": [9.57, 10.1, 5.76], "Y93": [6.12, 7.79, 1.3], "Y94": [7.08, 10.56, -0.57], "Y95": [2.21, 6.3, 8.28], "Y96": [4.32, 3.16, 7.29], "Y97": [4.16, 0.7, 9.82], "Y98": [1.54, 3.42, 10.1], "Y99": [4.05, 8.82, 10.4], "Y100": [8.08, 8.0, 8.1], "Y101": [6.09, 9.63, 4.83], "Y102": [5.78, 4.07, 3.63], "Y103": [9.33, 8.27, 11.15], "Y104": [-0.12, 7.55, 2.96], "C105": [4.72, 2.77, 2.0]}}, "gap_in_hse06_ev": 5.4, "gap_in_r2scan_ev": 4.39, "levels": [{"charges": "+2/+1", "above_valence_edge_in_hse06_ev": 3.37, "below_conduction_edge_in_hse06_ev": 2.03, "above_valence_edge_in_r2scan_ev": 2.48}, {"charges": "+1/0", "above_valence_edge_in_hse06_ev": 4.13, "below_conduction_edge_in_hse06_ev": 1.28, "above_valence_edge_in_r2scan_ev": 3.18}, {"charges": "0/−1", "above_valence_edge_in_hse06_ev": 3.26, "below_conduction_edge_in_hse06_ev": 2.15, "above_valence_edge_in_r2scan_ev": 2.58}, {"charges": "−1/−2", "above_valence_edge_in_hse06_ev": 3.84, "below_conduction_edge_in_hse06_ev": 1.57, "above_valence_edge_in_r2scan_ev": 3.09}, {"charges": "+1/−1", "above_valence_edge_in_hse06_ev": 3.69, "below_conduction_edge_in_hse06_ev": 1.71, "above_valence_edge_in_r2scan_ev": 2.88}], "vertical_levels": [{"from_charge": "+2", "to_charge": "+1", "above_valence_edge_in_hse06_ev": 4.55, "below_conduction_edge_in_hse06_ev": 0.86}, {"from_charge": "+1", "to_charge": "+2", "above_valence_edge_in_hse06_ev": 2.14, "below_conduction_edge_in_hse06_ev": 3.27}, {"from_charge": "+1", "to_charge": "0", "above_valence_edge_in_hse06_ev": 5.28, "below_conduction_edge_in_hse06_ev": 0.13}, {"from_charge": "0", "to_charge": "+1", "above_valence_edge_in_hse06_ev": 1.81, "below_conduction_edge_in_hse06_ev": 3.59}, {"from_charge": "0", "to_charge": "−1", "above_valence_edge_in_hse06_ev": 4.81, "below_conduction_edge_in_hse06_ev": 0.6}, {"from_charge": "−1", "to_charge": "0", "above_valence_edge_in_hse06_ev": 2.23, "below_conduction_edge_in_hse06_ev": 3.17}, {"from_charge": "−1", "to_charge": "−2", "above_valence_edge_in_hse06_ev": 4.78, "below_conduction_edge_in_hse06_ev": 0.63}, {"from_charge": "−2", "to_charge": "−1", "above_valence_edge_in_hse06_ev": 2.88, "below_conduction_edge_in_hse06_ev": 2.52}], "u_by_charge_in_hse06_ev": {"+1": 0.76, "0": -0.87, "−1": 0.58}, "gained_by_the_glass_itself_in_hse06_ev": 0.15, "gained_by_the_glass_itself_in_r2scan_ev": 0.21, "states_in_hse06": [{"charge": "+2", "unpaired_electrons": 0, "carriers": "on or beside the defect", "lowest_of_the_charges_tried_at_fermi_levels": "below 3.37 eV", "formation_energy_in_r2scan_ev": 2.96, "correction_included_in_hse06_ev": 0.3, "bonds_of_the_added_C": "O at 1.28, Y at 2.54 Å", "new_bonds_between_anions": ["O61–C105 at 1.28 Å"], "other_minima": [{"uncorrected_energy_over_this_in_hse06_ev": 0.41, "unpaired_electrons": 0}], "unpaired_electrons_tried_in_either_method": [0, 2], "starts": {"HSE06": 2, "r²SCAN": 16}, "largest_force_ev_per_angstrom": 0.024, "relaxed_positions_of_atoms_that_moved_over_0.15_angstrom": {"O1": [-1.2, 8.11, 9.29], "O2": [3.49, 6.72, 1.39], "O3": [8.81, 2.7, 5.85], "O4": [5.38, 7.12, 11.17], "O6": [0.51, 0.62, 5.37], "O8": [4.94, 10.43, 9.37], "O10": [-0.77, 8.97, 1.26], "O11": [2.81, 5.43, 10.39], "O13": [8.27, -0.52, 6.14], "O15": [3.46, 0.1, 0.3], "O16": [0.02, 3.7, 5.32], "O17": [-0.07, -0.52, 7.79], "O18": [4.02, 8.25, 5.44], "O20": [1.63, 8.91, 2.62], "O22": [3.13, 5.06, 6.89], "O23": [7.92, 8.99, 0.68], "O25": [5.71, 4.87, 7.85], "O27": [9.37, 0.3, 3.46], "O29": [4.72, 9.02, 2.93], "O30": [0.91, 2.38, -0.06], "O31": [0.52, 6.04, 1.74], "O32": [-0.92, 9.58, 4.03], "O34": [0.11, 5.1, 10.86], "O36": [9.24, 5.85, 2.91], "O38": [6.35, 5.79, 2.0], "O40": [9.12, 3.21, 0.13], "O41": [0.23, 5.49, 8.04], "O43": [5.28, 9.72, 0.37], "O44": [5.85, 1.74, 8.69], "O45": [6.34, 4.39, 10.98], "O46": [6.76, 7.97, 6.17], "O47": [10.21, 2.74, 2.48], "O48": [-0.33, 10.62, -0.91], "O50": [3.99, 5.49, 4.28], "O52": [7.53, 8.73, 3.42], "O53": [8.04, 6.13, 8.21], "O54": [7.73, 9.26, 9.47], "O56": [7.63, 3.05, 3.13], "O57": [8.76, 6.22, -0.68], "O58": [1.03, 6.68, 4.67], "O60": [9.49, 5.3, 5.84], "O61": [3.81, 3.19, 0.58], "O62": [9.67, 8.01, 6.05], "Y64": [1.07, 10.09, 0.73], "Y65": [7.69, 1.23, 4.8], "Y66": [-0.04, 4.06, 1.11], "Y68": [4.99, 6.44, 6.23], "Y70": [6.37, 11.37, 7.96], "Y71": [11.3, 6.5, 6.23], "Y72": [6.4, 6.04, 9.6], "Y73": [9.89, 5.33, 9.42], "Y76": [2.46, 1.68, 1.64], "Y77": [8.16, 5.04, 1.0], "Y79": [5.1, -0.42, 1.89], "Y80": [4.77, 5.24, 0.42], "Y82": [8.51, 1.61, 1.6], "Y87": [9.53, 3.98, 4.1], "Y88": [1.76, 6.66, 0.13], "Y89": [10.56, 0.41, 10.2], "Y90": [3.16, 7.49, 3.46], "Y92": [9.67, 10.19, 5.6], "Y93": [6.18, 8.05, 1.6], "Y95": [2.4, 6.33, 8.4], "Y96": [4.42, 3.16, 7.43], "Y99": [4.06, 8.66, 10.41], "Y100": [8.35, 8.15, 7.74], "Y101": [5.87, 9.53, 4.8], "Y103": [9.2, 8.29, 10.91], "C105": [4.42, 3.17, 1.71]}}, {"charge": "+1", "unpaired_electrons": 1, "carriers": "on or beside the defect", "lowest_of_the_charges_tried_at_fermi_levels": "above 3.37 eV and below 3.69 eV", "formation_energy_in_r2scan_ev": 5.43, "correction_included_in_hse06_ev": 0.04, "bonds_of_the_added_C": "O at 1.41, Y at 2.40, Y at 2.42, Y at 2.42 Å", "new_bonds_between_anions": ["O61–C105 at 1.41 Å"], "atoms_with_most_spin": [{"atom": "C105", "spin": 0.68}, {"atom": "O61", "spin": 0.14, "from_the_added_atom_angstrom": 1.4, "bonds": "C at 1.41, Y at 2.24, Y at 2.25, Y at 2.76 Å"}], "unpaired_electrons_tried_in_either_method": [1, 3], "starts": {"HSE06": 1, "r²SCAN": 19}, "largest_force_ev_per_angstrom": 0.018, "relaxed_positions_of_atoms_that_moved_over_0.15_angstrom": {"O1": [-1.22, 8.12, 9.23], "O2": [3.55, 6.77, 1.33], "O3": [8.82, 2.72, 5.9], "O4": [5.38, 7.17, 11.16], "O6": [0.52, 0.63, 5.37], "O8": [4.94, 10.42, 9.37], "O10": [-0.78, 9.07, 1.29], "O11": [2.88, 5.44, 10.32], "O13": [8.28, -0.52, 6.16], "O15": [3.46, 0.13, 0.27], "O16": [0.0, 3.71, 5.34], "O17": [-0.02, -0.51, 7.77], "O18": [3.99, 8.25, 5.42], "O19": [1.51, 3.29, 2.88], "O20": [1.62, 8.93, 2.61], "O23": [7.91, 8.98, 0.66], "O25": [5.65, 4.85, 7.7], "O27": [9.37, 0.3, 3.48], "O29": [4.72, 9.04, 2.93], "O30": [0.88, 2.37, 0.0], "O31": [0.6, 6.07, 1.74], "O32": [-0.91, 9.59, 4.05], "O36": [9.26, 5.84, 2.91], "O38": [6.36, 5.78, 1.98], "O40": [9.09, 3.2, 0.13], "O43": [5.26, 9.76, 0.38], "O44": [5.87, 1.75, 8.7], "O45": [6.38, 4.5, 10.87], "O46": [6.73, 7.92, 6.15], "O47": [10.2, 2.77, 2.48], "O48": [-0.32, 10.64, -0.91], "O50": [3.97, 5.51, 4.23], "O52": [7.52, 8.73, 3.41], "O53": [7.92, 6.13, 8.38], "O54": [7.75, 9.33, 9.43], "O56": [7.65, 3.01, 3.2], "O57": [9.18, 6.22, -0.45], "O58": [0.97, 6.67, 4.66], "O59": [4.25, 7.53, 8.44], "O60": [9.43, 5.36, 5.86], "O61": [3.79, 3.18, 0.43], "O62": [9.61, 8.03, 6.05], "Y63": [1.08, 10.61, 4.04], "Y64": [1.07, 10.17, 0.75], "Y65": [7.69, 1.25, 4.83], "Y66": [-0.03, 4.1, 1.13], "Y70": [6.39, 11.36, 7.98], "Y71": [11.26, 6.54, 6.22], "Y72": [6.06, 6.11, 9.42], "Y73": [9.9, 5.34, 9.46], "Y76": [2.53, 1.78, 1.66], "Y77": [8.17, 5.06, 0.97], "Y79": [5.17, -0.24, 1.82], "Y80": [4.79, 5.18, 0.41], "Y82": [8.5, 1.62, 1.62], "Y87": [9.52, 3.98, 4.13], "Y88": [1.8, 6.66, 0.1], "Y89": [10.56, 0.45, 10.24], "Y90": [3.16, 7.53, 3.4], "Y92": [9.67, 10.2, 5.61], "Y93": [6.14, 8.06, 1.58], "Y95": [2.36, 6.3, 8.35], "Y100": [8.31, 8.12, 7.75], "Y101": [5.86, 9.53, 4.77], "Y102": [5.71, 4.13, 3.49], "Y103": [9.22, 8.31, 10.92], "Y104": [-0.26, 7.64, 2.91], "C105": [4.54, 3.12, 1.62]}}, {"charge": "0", "unpaired_electrons": 2, "carriers": "on or beside the defect", "formation_energy_in_r2scan_ev": 8.62, "bonds_of_the_added_C": "Y at 2.42, Y at 2.45, Y at 2.66, Y at 2.78 Å", "atoms_with_most_spin": [{"atom": "C105", "spin": 1.58}], "other_minima": [{"uncorrected_energy_over_this_in_hse06_ev": 0.34, "unpaired_electrons": 0}], "unpaired_electrons_tried_in_either_method": [0, 2], "starts": {"HSE06": 2, "r²SCAN": 19}, "largest_force_ev_per_angstrom": 0.023, "relaxed_positions_of_atoms_that_moved_over_0.15_angstrom": {"O2": [3.36, 6.32, 1.5], "O3": [8.83, 2.72, 5.93], "O4": [5.2, 7.11, 11.22], "O6": [0.52, 0.61, 5.34], "O10": [-0.83, 9.02, 1.31], "O11": [2.8, 5.43, 10.35], "O13": [8.31, -0.48, 6.23], "O15": [3.43, 0.03, 0.25], "O16": [0.04, 3.65, 5.36], "O17": [-0.05, -0.53, 7.78], "O18": [3.93, 8.25, 5.48], "O19": [1.57, 3.28, 2.8], "O20": [1.61, 8.84, 2.61], "O22": [3.07, 5.07, 6.91], "O23": [7.88, 8.95, 0.69], "O25": [5.66, 4.9, 7.88], "O26": [2.95, 2.23, 8.66], "O27": [9.4, 0.28, 3.52], "O29": [4.73, 8.78, 2.98], "O31": [0.32, 6.07, 1.63], "O32": [-0.91, 9.57, 4.06], "O33": [5.86, 2.57, 5.61], "O34": [0.13, 5.07, 10.82], "O36": [9.19, 5.85, 2.96], "O38": [6.27, 5.65, 1.99], "O40": [9.07, 3.2, 0.18], "O43": [5.25, 9.76, 0.45], "O44": [5.82, 1.83, 8.73], "O45": [6.29, 4.36, 11.01], "O46": [6.71, 8.0, 6.19], "O47": [10.23, 2.72, 2.5], "O48": [-0.34, 10.62, -0.89], "O50": [4.01, 5.48, 4.38], "O52": [7.54, 8.73, 3.45], "O53": [7.96, 6.15, 8.29], "O54": [7.71, 9.26, 9.51], "O56": [7.71, 3.04, 3.25], "O57": [8.73, 6.22, -0.63], "O58": [0.96, 6.63, 4.65], "O60": [9.45, 5.34, 5.86], "O61": [3.53, 2.87, -0.29], "O62": [9.61, 8.03, 6.09], "Y64": [1.07, 10.13, 0.78], "Y65": [7.72, 1.22, 4.87], "Y66": [-0.09, 4.05, 1.08], "Y68": [4.95, 6.47, 6.28], "Y71": [11.27, 6.53, 6.23], "Y72": [6.28, 6.06, 9.68], "Y73": [9.88, 5.35, 9.46], "Y76": [2.59, 1.83, 1.48], "Y77": [8.12, 5.03, 1.05], "Y79": [5.19, -0.05, 1.76], "Y80": [4.61, 4.79, 0.46], "Y81": [-2.21, 10.51, 2.44], "Y82": [8.51, 1.6, 1.68], "Y87": [9.58, 3.96, 4.15], "Y88": [1.77, 6.61, 0.15], "Y89": [10.54, 0.42, 10.21], "Y90": [3.15, 7.41, 3.46], "Y92": [9.66, 10.21, 5.6], "Y93": [6.11, 7.97, 1.56], "Y95": [2.35, 6.35, 8.42], "Y97": [4.07, 0.88, 10.0], "Y100": [8.29, 8.16, 7.78], "Y101": [5.81, 9.5, 4.75], "Y103": [9.18, 8.29, 10.95], "Y104": [-0.29, 7.62, 2.94]}}, {"charge": "−1", "unpaired_electrons": 1, "carriers": "on or beside the defect", "lowest_of_the_charges_tried_at_fermi_levels": "above 3.69 eV and below 3.84 eV", "formation_energy_in_r2scan_ev": 11.19, "correction_included_in_hse06_ev": 0.09, "bonds_of_the_added_C": "Y at 2.33, Y at 2.40, Y at 2.42, Y at 2.52 Å", "atoms_with_most_spin": [{"atom": "C105", "spin": 0.79}], "other_minima": [{"uncorrected_energy_over_this_in_hse06_ev": 0.25, "unpaired_electrons": 1}], "unpaired_electrons_tried_in_either_method": [1], "starts": {"HSE06": 2, "r²SCAN": 16}, "largest_force_ev_per_angstrom": 0.02, "relaxed_positions_of_atoms_that_moved_over_0.15_angstrom": {"O55": [3.43, 0.12, 3.0], "Y74": [4.4, 0.89, 4.82], "C105": [4.78, 2.66, 2.09]}}, {"charge": "−2", "unpaired_electrons": 0, "lowest_of_the_charges_tried_at_fermi_levels": "above 3.84 eV", "formation_energy_in_r2scan_ev": 14.28, "correction_included_in_hse06_ev": 0.33, "bonds_of_the_added_C": "Y at 2.24, Y at 2.31, Y at 2.32, Y at 2.45 Å", "other_minima": [{"uncorrected_energy_over_this_in_hse06_ev": 0.36, "unpaired_electrons": 0}], "unpaired_electrons_tried_in_either_method": [0], "starts": {"HSE06": 2, "r²SCAN": 8}, "largest_force_ev_per_angstrom": 0.029, "relaxed_positions_of_atoms_that_moved_over_0.15_angstrom": {"O5": [1.92, 8.07, 10.35], "O11": [3.28, 5.29, 9.97], "O18": [3.81, 8.35, 5.29], "O21": [0.63, 0.14, 2.59], "O29": [5.48, 8.31, 3.2], "O31": [0.8, 6.07, 1.63], "O34": [0.26, 5.06, 10.66], "O43": [5.13, 9.82, 0.42], "O45": [6.21, 4.29, 10.9], "O49": [1.38, 8.28, 7.42], "O50": [3.9, 5.56, 4.21], "O55": [3.34, 0.14, 2.99], "O56": [7.87, 3.21, 3.18], "Y64": [1.11, 10.42, 1.08], "Y66": [0.23, 4.03, 1.06], "Y74": [4.38, 0.92, 4.81], "Y76": [2.74, 2.07, 1.66], "Y88": [2.15, 6.32, 0.0], "Y89": [10.57, 0.13, 9.92], "C105": [4.86, 2.69, 2.07]}}]}